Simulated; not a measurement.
{"formula": "Y2AgAu", "space_group": "P4/mmm", "property": "optical response and colour of a metal", "method": {"name": "r²SCAN", "program": "dft", "known_error": "In our tests on 21 metals, its reflectance near 633 nm missed the measured one by 4 percentage points in the median, but by 19 to 28 in copper, TiN and AuAl₂, and in an earlier test by 38 in VN."}, "notes": ["The spectrum is that of independent particles, without local fields or spin–orbit coupling. The free electrons' damping isn't calculated, but taken as 0.1 eV. The transitions between bands are smeared by 0.1 eV, and their lifetimes, which would smooth peaks and dips, are left out.", "A reflectance is a flat surface's at normal incidence, and the colour is that of its mirror reflection in daylight. They and ε are means over polarisations. The film is free-standing and has that mean ε, and the sunlight is AM1.5G. The sphere is far smaller than the wavelength, and a value for a range is a mean over photon energy. The dip is the lowest clear local minimum from 390 to 750 nm, and its place is only rough.", "r²SCAN puts the filled d bands of Ag and Au too high, so any transitions from them begin too low, in a true metal by some tenths of an eV.", "The lowest plasmon is taken as the first energy at which ε₁ rises through zero with an ε₂ under 2, or under 5 if that zero is sharp. The strongest peak of energy loss can lie far higher. Over 8 eV ε₁ often grazes zero, so the plasmon can be many eV wide, and another zero could have counted. Its energy hasn't been tested against measurement."], "values": {"unscreened_plasma_energy_of_free_electrons_eV": 5.08, "least_unscreened_plasma_energy_over_polarisations_eV": 4.89, "polarisation_of_plasmon_and_onset": "none, as they are those of the mean ε", "lowest_plasmon_eV": 11.66, "interband_onset_eV": null, "reflectance_percent": {"450 nm": 26, "550 nm": 39, "633 nm": 54, "650 nm": 57}, "permittivity_at_633_nm": {"ε1": -4.3, "ε2": 5.8}, "dip_in_reflectance": {"wavelength_nm": 440, "reflectance_percent": 25}, "interband_ε2": {"0.5 eV": 61, "0.75 eV": 51, "1 eV": 24, "1.25 eV": 10, "1.5 eV": 6.3, "2 eV": 5.4, "3 eV": 5.7, "5 eV": 5.4}, "plasmonic_quality_−ε1/ε2_at_633_nm": 0.74, "colour_CIELAB": {"L*": 70, "a*": 6, "b*": 19, "C*": 20}, "sunlight_absorbed_by_an_opaque_piece_percent": 38, "daylight_through_a_10_nm_film_percent": 56, "width_of_hyperbolic_range_eV": 0.0, "absorption_of_a_small_sphere_in_water_um2_per_um3": {"400 to 700 nm": 33, "700 to 1350 nm": 6.8}, "mean_interband_ε2_from_800_to_2500_nm": 29}, "structure": {"cell": {"a": 3.604, "c": 7.21}, "sites": [["Y", "2g", 0, 0, 0.2552], ["Ag", "1c", 0.5, 0.5, 0], ["Au", "1d", 0.5, 0.5, 0.5]], "relaxed_in": "r²SCAN", "starting_structure": "a calculated one from the Alexandria database"}, "ground_state": {"method": "r²SCAN", "program": "dft", "energy_above_hull_meV_per_atom": 13, "magnetic_order": "none"}, "notes_on_the_results": {"notes": ["The free electrons' plasma energy is 5.08 eV (5.2 across c and 4.9 along c). The mean ε₁ first rises through zero at 2.56 eV, but with an ε₂ of 5.3 that is too damped to count as a plasmon. The lowest zero that is sharp, or has little loss, is the plasmon at 11.66 eV.", "Up to 8 eV, the mean ε₂ of the transitions between bands has local peaks of 9.0 at 4.2 eV and 7.9 at 6.4 eV. It is already over 1 at 0.3 eV, the lowest energy that is looked at, so no onset is given. A clear window, in which it stays under 1 just above the plasmon, is looked for only where the plasmon lies under 5 eV.", "Between 0.5 and 5 eV, a small sphere of it in water absorbs with its most prominent peak at 4.96 eV, where its cross-section for each volume is 76 μm² per μm³ and ε is −1.1 + 5.5i for the polarisation that absorbs most. The sphere's plasmon needs ε₁ near −3.5 and a small ε₂.", "From 5.80 eV to 6.10 eV, ε₁ is negative for one polarisation and positive for another, and that is the widest of several such stretches. But to count as hyperbolic it has to be larger in size than ε₂ in both, and no such range is 0.05 eV wide. Within that stretch it comes nearest at 6.04 eV, where ε is 0.51 + 6.2i across c and −0.55 + 5.9i along c."]}, "run_times": {"this_property": ["r²SCAN single point with independent-particle optics (4 atoms, 576 k-points, 69 bands, k·p interpolation between the k-points): 39 s on 4 vCPUs (AMD EPYC)."]}}